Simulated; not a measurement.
{"formula": "NiTiO3", "space_group": "R-3", "property": "the electronic and static permittivities, Born charges and optical vibrations at Γ", "method": {"name": "the dielectric response, starting from the crystal as relaxed in r²SCAN0", "program": "our DFT code", "run_in": "r²SCAN, with HSE06's ε∞", "as_run": ["A magnet's response isn't set up here in r²SCAN0, so the crystal was relaxed again in r²SCAN. Its cell is then 0.7% larger, and its gap on the k-mesh is 2.37 eV."], "in_general": "Perturbation theory gives the electronic permittivity and, except in most magnets, the Born charges. Where it can't take the ground state's functional, another stands in. Harmonic vibrations give the ions' part. Against measurements, r²SCAN's electronic permittivity was typically 5% off (HSE06's 2%), at worst 31% high or 66% low, and the top frequency 3%. Across 120 crystals, r²SCAN's static permittivity was typically 4% off below 20, and 21% above. Our DFT code gives the electrons' response and force constants. A repeat uses VASP. Our own scripts take slopes where runs give only forces or Berry phases, impose symmetry and sum rules, find the modes, and apply Gonze and Lee's formulas.", "caveats": ["Our DFT code calculated the vibrations at Γ and the Born charges in r²SCAN, from the forces and the Berry phases with atoms moved, for the relaxed crystal, in its magnetic order. Perturbation theory here doesn't take that functional with spin, so the electronic permittivity is HSE06's, on the same structure. In our tests HSE06's electronic permittivity was 5% below the measured one in MnO, and 7 to 25% below PBEsol+U's in four oxides."]}, "notes": ["A magnet's response isn't set up here in r²SCAN0, so the crystal was relaxed again in r²SCAN. Its cell is then 0.7% larger, and its gap on the k-mesh is 2.37 eV.", "Our DFT code calculated the vibrations at Γ and the Born charges in r²SCAN, from the forces and the Berry phases with atoms moved, for the relaxed crystal, in its magnetic order. Perturbation theory here doesn't take that functional with spin, so the electronic permittivity is HSE06's, on the same structure. In our tests HSE06's electronic permittivity was 5% below the measured one in MnO, and 7 to 25% below PBEsol+U's in four oxides."], "values": {"electronic_permittivity": "5.17 (in HSE06, on the structure from r²SCAN)", "static_permittivity": 19.1, "refractive_index": "2.273 (in HSE06, on the structure from r²SCAN)", "birefringence": "0.152 (in HSE06, on the structure from r²SCAN)", "lowest_optical_vibration_at_Γ_in_cm⁻¹": "195 (in r²SCAN)", "highest_vibration_at_Γ_without_the_longitudinal_shift_in_cm⁻¹": "694 (in r²SCAN)", "highest_vibration_at_Γ_with_the_longitudinal_shift_in_cm⁻¹": 798}, "structure": {"cell": {"a": 5.005, "c": 13.726}, "sites": [["Ni", "6c", 0, 0, 0.1495], ["Ti", "6c", 0, 0, 0.3559], ["O", "18f", 0.0175, 0.7023, 0.2536]], "relaxed_in": "r²SCAN0", "starting_structure": "a measured one from the Crystallography Open Database"}, "notes_on_the_results": {"notes": ["Electronic permittivity ε∞, with the ions held: 5.40 in the plane of a and b and 4.71 along c, with a mean of 5.17. Well below the gap and above the vibrations, the mean gives a refractive index of 2.273, and the birefringence is 0.152, with the lower index for a field along c.", "Born charges in e, as means over directions: Ni +2.23, Ti +5.27 (principal values +4.04, +5.89 and +5.89), O −2.50 (principal values −3.77, −2.40 and −1.33).", "Static permittivity, with the ions free and the cell held: 21.8 in the plane of a and b and 13.8 along c, with a mean of 19.1. Of the 13.9 that the ions add to the mean, 6.58 comes from the vibration at 308 cm⁻¹ (kinetic energy 79% O and 16% Ni), 2.07 from that at 543 cm⁻¹ (87% O and 13% Ti) and 1.68 from that at 283 cm⁻¹ (54% Ni and 43% O). The lowest vibration that adds 0.1 or more is at 236 cm⁻¹ (47% Ti and 45% Ni), and adds 0.81. The polar vibrations' mean frequency, weighted by what each adds and taken over inverse squares, is 333 cm⁻¹.", "Optical vibrations at Γ, without the longitudinal shift, run from 195 to 694 cm⁻¹, and number 27. The lowest one's kinetic energy is 81% Ni and 17% Ti, and the highest one's 99% O. With the field that a long polar wave brings, the highest frequency in any direction is 798 cm⁻¹, and that vibration's kinetic energy is 69% O and 29% Ti.", "For comparison, the crystal was relaxed again and calculated wholly in PBEsol, with a U of 6.2 eV on Ni. Its volume there is 0.5% larger. That gives a mean electronic permittivity of 5.96 and a static one of 20.1, with the lowest vibration at 191 cm⁻¹."]}, "run_times": {"this_calculation": ["Our DFT code, r²SCAN single point (20 atoms, 49 k-points, spin-polarised): 16 s on 4 vCPUs (Intel Xeon).", "Our DFT code, r²SCAN single point (20 atoms, 242 k-points, spin-polarised): 27 s on 16 vCPUs (Intel Xeon).", "Our DFT code, r²SCAN relaxation (20 atoms, 49 k-points, spin-polarised, 6 steps): 19 s on 16 vCPUs (Intel Xeon).", "Our DFT code, r²SCAN single point with band energies, 3 runs (20 atoms, 242 k-points, spin-polarised): from 20 s (bands at 15 k-points) to 38 s (bands at 47 k-points) on 16 vCPUs, summing to 80 s.", "Our DFT code, r²SCAN finite-difference Γ-point phonons with their ground state (20 atoms, 81 k-points, spin-polarised): 12 min on 16 vCPUs (Intel Xeon).", "Our DFT code, r²SCAN single point with Berry-phase polarisation, 11 runs (20 atoms, 6×6×6 k-mesh, spin-polarised): 1.9 to 4.2 min each on 16 vCPUs, summing to 32 min.", "Our DFT code, HSE06 single point (20 atoms, 25 k-points, spin-polarised): 2.6 min on 16 vCPUs (Intel Xeon).", "Our DFT code, HSE06 DFPT permittivity and Born charges with their ground state (20 atoms, 25 k-points, spin-polarised): 9.9 min on 16 vCPUs (AMD EPYC).", "Our DFT code, PBEsol+U single point (20 atoms, 49 k-points, spin-polarised): 21 s on 4 vCPUs (Intel Xeon).", "Our DFT code, PBEsol+U single point (20 atoms, 242 k-points, spin-polarised): 11 s on 16 vCPUs (AMD EPYC).", "Our DFT code, PBEsol+U relaxation (20 atoms, 49 k-points, spin-polarised, 5 steps): 26 s on 16 vCPUs (AMD EPYC).", "Our DFT code, PBEsol+U single point with band energies, 3 runs (20 atoms, 242 k-points, spin-polarised): from 15 s (bands at 30 k-points) to 29 s (bands at 48 k-points) on 16 vCPUs (AMD EPYC), summing to 62 s.", "Our DFT code, PBEsol+U DFPT Γ-point phonons, permittivity and Born charges with their ground state (20 atoms, 49 k-points, 128-point k-mesh for the field's response in a reduced basis, spin-polarised): 12 min on 16 vCPUs (Intel Xeon).", "Together these used 19 vCPU-hours."]}}